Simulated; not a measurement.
{"material": "amorphous Ti₆₂Pb₃₈ oxide", "nominal_atomic_percent": {"O": 61.83, "Pb": 14.5, "Ti": 23.66}, "how_its_cells_were_made": "The learned potential PET-MAD-S 1.6 cooled 6 melts of about 101 atoms (starting temperature 3200 to 3700 K) at 70 to 81 K/ps, with its pressure corrected to DFT's, to 45% of their starting temperature, and then to 300 K in a few ps. VASP, in r²SCAN+rVV10 without spin, then relaxed each glass's atoms and volume at 0 K. Springs kept the hot anions from pairing. So fast a quench leaves more disorder than a real glass has, and the composition may really crystallise or unmix.", "cell": "Number 5 of 6. One cell's values scatter about the glass's.", "atoms_in_the_cell": {"O": 63, "Pb": 15, "Ti": 24}, "structure": {"method": "A learned potential's quench, last relaxed in r²SCAN+rVV10 by our DFT code.", "cubic_cell_side_angstrom": 11.436, "positions_angstrom": {"O": [[9.41, 8.27, 8.38], [8.48, 1.52, 1.01], [7.5, 6.39, 9.64], [6.11, 9.05, 3.79], [10.3, 9.71, 6.68], [10.26, 1.4, 4.75], [1.69, 1.39, 9.59], [1.62, 6.79, 9.71], [3.42, 5.9, 6.94], [0.59, 9.76, 0.96], [0.83, 4.0, 5.56], [11.09, 5.76, 3.5], [0.92, 10.35, 8.41], [6.51, 10.97, 8.45], [3.16, 2.53, 0.29], [1.56, 9.53, 5.34], [5.64, 6.64, 2.65], [1.04, 4.06, 11.1], [0.52, 8.12, 3.22], [10.53, 2.19, 10.44], [9.64, 9.17, 2.19], [4.08, 11.14, 9.48], [6.19, 4.68, 7.63], [3.04, 7.09, 2.38], [8.63, 6.17, 6.74], [5.9, 2.52, 0.77], [9.15, 3.35, 2.94], [7.97, 3.36, 5.61], [3.24, 11.27, 0.8], [5.54, 10.31, 6.2], [5.19, 8.12, 7.41], [7.86, 4.38, 0.68], [9.24, 10.76, 0.05], [0.57, 6.87, 0.85], [5.11, 2.18, 9.16], [8.73, 3.69, 8.38], [2.81, 8.91, 11.01], [3.28, 10.04, 7.42], [7.62, 1.54, 9.9], [2.35, 1.06, 6.95], [0.78, 4.21, 8.33], [1.83, 4.56, 2.34], [7.43, 1.23, 3.59], [8.95, 8.01, 11.27], [5.63, 0.05, 0.11], [0.87, 1.18, 1.11], [11.16, 8.82, 10.2], [7.71, 8.8, 6.25], [11.18, 6.91, 6.41], [1.32, 0.2, 3.49], [5.27, 8.94, 9.85], [1.98, 6.47, 4.64], [6.4, 3.78, 3.11], [4.07, 4.54, 4.42], [5.84, 6.59, 5.45], [4.24, 1.68, 2.81], [10.31, 5.67, 10.06], [2.99, 9.65, 2.87], [9.37, 7.82, 4.58], [5.24, 8.98, 1.16], [9.68, 11.39, 8.93], [8.93, 6.49, 2.06], [3.94, 8.08, 4.75]], "Pb": [[10.88, 10.49, 4.51], [7.41, 10.96, 1.88], [1.81, 8.22, 7.34], [4.19, 4.66, 2.06], [0.59, 2.44, 3.41], [6.76, 3.75, 9.9], [10.63, 2.4, 8.14], [10.11, 4.67, 1.13], [5.39, 2.52, 4.61], [7.43, 5.7, 3.95], [7.02, 6.94, 0.59], [2.56, 3.55, 7.05], [5.0, 6.37, 8.71], [3.3, 11.17, 5.21], [7.76, 11.05, 6.62]], "Ti": [[9.16, 1.06, 10.74], [1.72, 10.99, 1.78], [9.42, 7.79, 6.49], [4.4, 9.86, 11.15], [2.16, 8.47, 3.98], [7.86, 4.53, 7.07], [5.87, 0.76, 9.73], [8.75, 2.28, 4.3], [5.0, 9.82, 8.14], [2.39, 0.08, 8.44], [4.03, 6.15, 5.27], [10.19, 9.36, 0.46], [4.38, 1.42, 1.06], [1.24, 8.08, 11.03], [5.98, 8.54, 5.61], [0.41, 5.7, 5.19], [10.1, 7.55, 3.02], [1.42, 6.25, 2.45], [4.78, 8.25, 2.78], [9.11, 7.05, 9.72], [0.62, 5.23, 9.79], [7.42, 2.97, 1.7], [10.56, 9.92, 8.51], [1.43, 2.24, 11.16]]}}, "density": {"method": "The volume that VASP's r²SCAN+rVV10 gave after the learned potential's quench.", "known_error": "It was 4% from the measured density (root mean square) in 45 oxide glasses and dense films.", "g_per_cm3": 5.85}, "thermal_conductivity": {"method": "Calculated by the harmonic theory of Allen and Feldman, in r²SCAN+rVV10 without spin, by our plane-wave PAW DFT code. That relaxed the cell's atoms again at its volume, to 0.003 eV/Å, and found its force constants by perturbation theory, at 500 eV and Γ. They were interpolated to 4×4×4 wavevectors, with the long-ranged forces of the Born charges. A mode's diffusivity sums its couplings to the others by the heat flux, and we gave that sum's delta function a Gaussian's standard deviation of 0.96 meV, which is four spacings of the lower half of the modes. The modes have Bose–Einstein statistics, and the structure is frozen at every temperature. Anharmonicity, the long free paths of sound waves, any electrons' heat and a film's interfaces are left out.", "known_error": "It usually reads low, and it failed its check on films. For about 55 bulk oxide glasses at room temperature, it gave a median 0.8 of the measured value, and 0.65 to 1.1 for eight in ten. About a quarter of those were measured as diffusivities, which we multiplied by our own heat capacities. For 19 oxide and nitride films the median was 0.8 too, but that range was 0.5 to 1.6, and it predicted the changes between one laboratory's films no better than assuming none. In–Zn and In–Ga–Zn oxides read 0.45 to 0.75, and no oxide of Hf or Zr could be checked. Other temperatures are nearly unchecked, and the cold values can be much lower still, as Si₃N₄'s was at 100 K.", "at_300_k_w_per_m_k": 0.693, "along_x_y_and_z_at_300_k_w_per_m_k": [0.676, 0.683, 0.721], "by_temperature_w_per_m_k": {"100 K": 0.352, "150 K": 0.486, "200 K": 0.58, "250 K": 0.646, "300 K": 0.693, "400 K": 0.753, "500 K": 0.786, "600 K": 0.806}}, "dielectric_response": {"method": "Perturbation theory in r²SCAN+rVV10 by our DFT code, on a shifted 2×2×2 mesh, with the ions' part from the harmonic modes at Γ. One soft mode can dominate that part in a cell.", "known_error": "These weren't themselves checked against measurements. In 356 oxide cells both constants were a median 2% above those of a method in VASP, whose static constant erred by about 25% against measured oxides. That one was 1.6 to 1.8 times too high for five of nine films with much La or Zr, and only 0.4 to 0.6 of the four highest measured constants, those of Nb₂O₅, SrTa₂O₆, LaLuO₃ and a bismuth borate.", "electronic_dielectric_constant": 5.0, "static_dielectric_constant": 27.4, "mean_born_charges_e": {"O": -2.6, "Pb": 3.26, "Ti": 4.78}}, "run_times": ["r²SCAN+rVV10 relaxation, perturbation theory with a field and Allen–Feldman sums in our DFT code (102 atoms): 691 s on 16 vCPUs (AMD EPYC)."]}